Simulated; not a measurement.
{"formula": "C3H7ClOSn", "space_group": "P2_1/c", "property": "orbital make-up of the electronic states", "method": {"name": "r²SCAN+rVV10, with Löwdin's projections of the states", "program": "our DFT code", "known_error": "In our tests on 61 crystals, our DFT code and VASP agreed within 0.05 eV on a centre and 1 point on a share nine times in ten, but another choice of orbitals often changes a share by 10 to 60% of itself, and typically moves a centre by 0.1 eV, or by 0.3 for an early metal's d and 0.7 for a metal's p."}, "notes": ["Our DFT code projects the states on free atoms' orbitals, made orthogonal by Löwdin's method, and our own script averages over energy, so counts and shares are approximate.", "A shell's centre is the mean energy of the middle 80% of its filled states, over all its element's atoms, and its marks are the means around their 10% and 90% points. Its count includes its share of the bonds, so a formally empty shell has one too.", "What a shell has below the lowest energy that is counted, as in the 2s bands of N, O and F, is left out, so its count can be short.", "Energies are from the valence-band top, and states are counted down to −12 eV, or −17 for Sn 5s. A shell may have gaps between its marks, so its centre is a mean and needn't be a level. Weight in a distant band can pull a mark far out, and the centre too.", "The shares of the highest filled and the lowest empty state are means over any states that are degenerate with them. Those within 0.3 eV can differ, since a flatter band nearby can outweigh that state.", "The rest of the states lies in shells that aren't named, such as most elements' outer s, or in no orbital, as between the atoms.", "These states are calculated without spin–orbit coupling, which would split Sn 5p.", "The remaining notes are on the crystal's structure and ground state.", "In a crystal of molecules, the gap in r²SCAN+rVV10 was typically 35 to 45% narrower than by G₀W₀ in our tests."], "structure": {"cell": {"a": 8.994, "b": 10.096, "c": 6.545, "beta": 105.2}, "sites": [["Sn", "4e", 0.0273, 0.1063, 0.3011], ["H", "4e", 0.2879, 0.0773, 0.8975], ["H", "4e", 0.303, 0.2463, 0.6279], ["H", "4e", 0.3237, 0.6598, 0.3357], ["H", "4e", 0.3652, 0.6226, 0.0914], ["H", "4e", 0.3689, 0.1227, 0.4774], ["H", "4e", 0.4826, 0.1671, 0.7307], ["H", "4e", 0.4941, 0.5725, 0.3336], ["C", "4e", 0.2885, 0.0455, 0.7378], ["C", "4e", 0.3642, 0.152, 0.6366], ["C", "4e", 0.3727, 0.5856, 0.2506], ["O", "4e", 0.1295, 0.03, 0.6212], ["Cl", "4e", 0.1753, 0.5742, 0.6635]], "relaxed_in": "r²SCAN+rVV10", "starting_structure": "a measured one from the Crystallography Open Database"}, "values": {"filled_shells": {"Sn 5s": {"electrons_per_atom": 1.7, "centre_eV": -4.04, "lower_mark_eV": -8.2, "upper_mark_eV": -0.3}, "Sn 5p": {"electrons_per_atom": 1.2, "centre_eV": -2.56, "lower_mark_eV": -5.7, "upper_mark_eV": -0.2}, "H 1s": {"electrons_per_atom": 0.7, "centre_eV": -4.76, "lower_mark_eV": -8.5, "upper_mark_eV": -2.7}, "C 2p": {"electrons_per_atom": 3.0, "centre_eV": -4.8, "lower_mark_eV": -7.4, "upper_mark_eV": -2.6}, "O 2p": {"electrons_per_atom": 4.8, "centre_eV": -3.93, "lower_mark_eV": -8.2, "upper_mark_eV": -1.1}, "Cl 3p": {"electrons_per_atom": 5.5, "centre_eV": -2.29, "lower_mark_eV": -4.2, "upper_mark_eV": -1.0}}, "shares_within_0.3_eV_of_the_valence_band_top_percent": {"Sn 5s": 28, "Cl 3p": 22, "O 2p": 21, "Sn 5p": 21, "C 2p": 5, "H 1s": 1, "the rest": 1}, "shares_within_0.3_eV_of_the_conduction_band_bottom_percent": {"Sn 5p": 76, "H 1s": 3, "C 2p": 3, "Cl 3p": 2, "O 2p": 2, "the rest": 13}, "shares_of_the_highest_filled_state_percent": {"Cl 3p": 30, "Sn 5s": 23, "O 2p": 22, "Sn 5p": 18, "C 2p": 5, "the rest": 1}, "shares_of_the_lowest_empty_state_percent": {"Sn 5p": 77, "H 1s": 3, "C 2p": 2, "O 2p": 2, "Cl 3p": 1, "the rest": 14}}, "ground_state": {"method": "r²SCAN+rVV10", "program": "our DFT code", "energy_above_hull_meV_per_atom": 80, "magnetic_order": "none"}, "run_times": {"this_property": ["Our DFT code, r²SCAN+rVV10 single point with density of states (52 atoms, 36 k-points, 378-point k-mesh for the density of states): 70 s on 16 vCPUs (AMD EPYC)."]}}